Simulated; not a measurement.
{"formula": "Sr5PbTe6", "space_group": "C2/m", "property": "spin–orbit splittings at the band edges", "method": {"name": "r²SCAN with spin–orbit coupling", "program": "dft", "known_error": "In our tests on 11 semiconductors with no atom heavier than tellurium, r²SCAN's split-off energies were typically 5% under the measured ones (in Carrier and Wei, arXiv:cond-mat/0403409), while its gaps are usually too narrow, and its spin splittings have had only one test against measurement (Sakano et al., arXiv:1205.3005)."}, "notes": ["The bands, and so the gap, were made self-consistent with spin–orbit coupling, with no atom moved.", "The crystal has an inversion, which with time reversal keeps every level twofold, so no band's spins are split.", "Coordinates of k are in the reciprocal axes of the conventional cell.", "The remaining notes are on the crystal's structure and ground state.", "The gap in r²SCAN+rVV10 is typically 20 to 30% too narrow, by our tests.", "With spin–orbit coupling a gap in r²SCAN+rVV10 is usually too narrow, so it needn't be nearer the real one than the gap without."], "values": {"r²SCAN_gap_without_the_coupling_eV": 2.42, "r²SCAN_gap_with_the_coupling_eV": 2.15, "valence_top_at": "Γ", "conduction_bottom_at": "zone-boundary point k = (0, 1, 0)", "valence_spin_splitting_meV": 0, "valence_spin_splitting_coefficient_α_eV_Å": 0, "conduction_spin_splitting_meV": 0, "conduction_spin_splitting_coefficient_α_eV_Å": 0}, "structure": {"cell": {"a": 8.137, "b": 14.092, "c": 8.136, "beta": 109.47}, "sites": [["Sr", "2a", 0, 0, 0], ["Sr", "4g", 0, 0.3337, 0], ["Sr", "4h", 0, 0.1668, 0.5], ["Pb", "2d", 0, 0.5, 0.5], ["Te", "4i", 0.2521, 0, 0.7481], ["Te", "8j", 0.2481, 0.3347, 0.7484]], "relaxed_in": "r²SCAN+rVV10", "starting_structure": "a calculated one from the Alexandria database"}, "ground_state": {"method": "r²SCAN+rVV10", "program": "dft", "energy_above_hull_meV_per_atom": 10, "magnetic_order": "none"}, "notes_on_the_results": {"notes": ["Without the coupling, the valence edge at Γ has three levels within 13 meV. With it, the second pair of levels there lies 5.1 meV lower than the first, and the third 706 meV lower. The closest fit to one threefold level has a split-off energy of 703 meV. That doesn't count as a value, since without the coupling another level lies 528 meV lower, and the coupling here may be strong enough to mingle the two.", "Without the coupling, the conduction edge isn't a threefold level that lies clear of the other bands, so it gets no split-off energy."]}, "run_times": {"this_property": ["r²SCAN single point, 2 runs (12 atoms): 16 s (3×3×3 k-mesh) and 40 s (100 k-points) on 4 vCPUs (Intel Xeon).", "r²SCAN single point with band energies, 2 runs (12 atoms, 3×3×3 k-mesh): 8 s (bands at 63 k-points) and 14 s (bands at 75 k-points) on 16 vCPUs (AMD EPYC).", "r²SCAN+SOC single point with band energies (12 atoms, 3×3×3 k-mesh, with a search for the band edges over many further k-points): 19 s on 16 vCPUs (Intel Xeon).", "Together these used 15 vCPU-minutes."]}}